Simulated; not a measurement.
{"formula": "LiBaGaN2", "space_group": "C2/m", "property": "relaxed structure and formation energy", "method": {"name": "r²SCAN", "program": "dft", "known_error": "On compounds other than oxides and halides in our tests, it missed measured formation enthalpies by 0.06 eV per atom and volumes by 1.6% on average. Its competing phases and elements may have used any of our builds. Put on one zero, their energies agreed within 0.13 meV per atom in nine of ten, but about one magnetic run in fifty ended in another state."}, "notes": ["A learned potential took the relaxation's first steps, and DFT finished it. No distortion of lower symmetry was looked for, except any that an order of spins or orbitals brings, so the crystal may be unstable against one.", "The hull is built from a list of measured and predicted phases of these elements, in the same method. Most of those were relaxed by a learned potential and then loosely by DFT, which in a few left the potential's cell as it was.", "A label such as N1 counts that element's sites, in the structure's order.", "The formation energy is relative to bcc Li, bcc Ba, α-Ga and N₂ molecules.", "Our list of phases has no other structure of this formula, so none was compared.", "The gap in r²SCAN is typically 20 to 30% too narrow, by our tests."], "structure": {"cell": {"a": 10.931, "b": 3.463, "c": 7.66, "beta": 99.41}, "sites": [["Li", "4i", 0.1841, 0, 0.0461], ["Ba", "4i", 0.1567, 0, 0.6644], ["Ga", "4i", 0.4451, 0, 0.8343], ["N", "4i", 0.1189, 0, 0.2908], ["N", "4i", 0.3779, 0, 0.0703]], "relaxed_in": "r²SCAN", "before_relaxation": {"source": "a calculated one from the Alexandria database", "space_group": "C2/m", "cell": {"a": 11.033, "b": 3.519, "c": 7.753, "beta": 99.38}, "sites": [["Li", "4i", 0.1837, 0, 0.0466], ["Ba", "4i", 0.1567, 0, 0.665], ["Ga", "4i", 0.4456, 0, 0.8339], ["N", "4i", 0.1192, 0, 0.2922], ["N", "4i", 0.3776, 0, 0.0702]]}}, "values": {"formation_energy_eV_per_atom": -0.645, "energy_above_hull_meV_per_atom": 53, "cohesive_energy_eV_per_atom": 3.85, "band_gap_eV": 1.25, "gap_is_direct": true, "least_direct_gap_eV": 1.25, "density_g_per_cm3": 5.62, "volume_Å3_per_atom": 14.3, "magnetic_order": "none", "dimensions_of_bonding": 3, "is_polar": false, "nearest_neighbours_Å": {"Ga–N": 1.95, "Li–N": 2.01, "Ba–N": 2.74}, "neighbours": {"Li": "4 N (2 at 2.01, 1 at 2.10 and 1 at 2.11 Å) [LiN₄ tetrahedron, angles 105 to 119°]", "Ba": "6 N at 2.74 to 3.09 Å and 1 Li at 2.89 Å [distorted BaN₆ trigonal prism; 1 more N at 3.61 Å]", "Ga": "4 N (1 at 1.95, 2 at 2.05 and 1 at 2.06 Å), 2 Li at 2.50 Å and 1 Ga at 2.62 Å [GaN₄ tetrahedron, angles 98 to 116°]", "N1": "2 Ga at 2.05 Å, 1 Li at 2.11 Å and 4 Ba (1 at 2.82, 2 at 2.98 and 1 at 3.09 Å)", "N2": "2 Ga at 1.95 and 2.06 Å, 3 Li (2 at 2.01 and 1 at 2.10 Å) and 2 Ba at 2.74 Å"}, "shortest_distances_of_other_pairs_Å": {"Li–Li": 2.43, "Ba–Ga": 3.21, "Ba–Ba": 3.46}, "lowest_mixture_of_other_formulas": [{"formula": "Ba3Ga2N4", "space_group": "Pnna", "share_of_atoms": 0.6, "formation_energy_eV_per_atom": -0.719, "structure_is_from": "the Materials Project"}, {"formula": "Li3GaN2", "space_group": "Ia-3", "share_of_atoms": 0.4, "formation_energy_eV_per_atom": -0.664, "structure_is_from": "the Materials Project"}], "energy_above_that_mixture_meV_per_atom": 53}, "notes_on_the_results": {"notes": ["Through its 4 N, Li shares edges with 2 Li, 3 Ba and 2 Ga, and corners with 2 Li (Li–N–Li 119°), 4 Ba and 4 Ga. Through its 6 N, Ba shares edges with 3 Li, 5 Ba and 3 Ga, and corners with 4 Li, 4 Ba (Ba–N–Ba 142°) and 6 Ga. Through its 4 N, Ga shares edges with 2 Li, 3 Ba and 1 Ga, and corners with 4 Li, 6 Ba and 2 Ga (Ga–N–Ga 116°).", "No moments survive from a start with parallel spins.", "The band gap is direct, at Γ."]}, "run_times": {"relaxation_and_ground_state": ["The learned potential PET-MAD, first guess at the structure, which DFT may not use (10 atoms): 16 s on 4 vCPUs (Intel Xeon).", "r²SCAN single point, 2 runs (10 atoms): 18 s (324 k-points) and 21 s (81 k-points, spin-polarised) on 4 vCPUs (Intel Xeon).", "r²SCAN relaxation (10 atoms, 81 k-points, 5 steps): 13 s on 4 vCPUs (Intel Xeon).", "r²SCAN single point with band energies, 2 runs (10 atoms, 81 k-points): 8 s (bands at 6 k-points) and 18 s (bands at 112 k-points) on 4 vCPUs (Intel Xeon).", "Together these used 6.3 vCPU-minutes."]}}